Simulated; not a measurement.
{"series": "Quadrupole couplings: split H₂ molecules in amorphous InGaZnO₄ of low density (4.75 g/cm³)", "what_changes": "the site", "about": "These values are gathered from the members' own records, and the series may have further members that aren't given here. A pair of members is compared in the methods that have both. The methods disagree on it if two put it in opposite orders, each by more than any stated margin, and it's otherwise too close to tell if one is within that margin. Signs are counted likewise. A percentage is null where the mean size is within the margin. Agreement between methods doesn't show that they're right.", "quantities": [{"quantity": "the size of ²H's C_Q at an H on metal at charge 0, in MHz", "methods_and_checks": ["Plane-wave PAW DFT in VASP 6.6.1, with the potentials In_d, Ga_d_GW, Zn, O and H, at 450 eV, in a periodic amorphous cell of about 72 metal atoms, made self-consistent at the one k-point (¼, ¼, ¼). Each run begins with a rough one in PBEsol, which in a charged cell gives a BRMIX warning, as it starts from neutral atoms. Every run is a single point at a structure that r²SCAN relaxed in our DFT code, in a cell that a learned potential had quenched. A defect's structure is a minimum from a search about one site. It needn't be the lowest there, nor its charge the stable one. The cell has one defect for about 100 O, and a uniform background cancels any charge. Its O are matched to the perfect film's by the least movement, which also names any vacant site, and a distance from the defect is from the nearest of that site and its H. r²SCAN and LAK are meta-GGAs, and HSE06 is a screened hybrid. A quadrupole coupling, as NMR sees it, is C_Q = eQV_zz/h, where V_zz is the largest principal value in size of the electric field gradient at the nucleus, with the atoms at rest and no spin. η is that tensor's asymmetry, from 0 to 1, and near 1 the sign of C_Q means little. Q is 2.85783 for ²H, −25.58 for ¹⁷O, 772 for ¹¹⁵In, 107 for ⁷¹Ga and 122 for ⁶⁷Zn, in mb (Pyykkö, Mol. Phys. 116, 1328, 2018), the last good to 8%. The cores are frozen, so their polarisation is left out. The atoms described are any H, any hydroxyl's O, the nearest metal to any H on metal and, where electrons are trapped, the nearby metal or pair of metals whose spheres gain most s electrons in r²SCAN. Beside an H, those must also match the metals that hold the electrons in our DFT code. If that leaves no O or no metal, the most changed one is added, which is that within 4 Å whose 1s level the defect moves most, up or down. In, Ga and Zn count as bonded to O within 2.65, 2.35 and 2.5 Å, and to H within 2.45, 2.2 and 2.25, and H to O within 1.3. Against PySCF's r²SCAN with all electrons in 11 small molecules, the gradients at In, Ga and Zn were on average 10 to 12% too small with the usual potentials, and 2 to 4% with semicore ones, which free the next s and p shells. With either they were about 4% too small at O, and 3% too large at H. In four cells of amorphous InGaZnO₄, semicore potentials raised In's by 10%, Ga's by 9% and Zn's by 4%. No value here is corrected for that. In five defects' cells with the usual potentials, a cutoff of 600 eV or four k-points moved an element's in r²SCAN by under 1% on average. No larger cell was tried, and no second code has repeated a film. Against seven measured couplings of Zn, Ga and O in crystalline oxides and hydroxides, r²SCAN's median miss was 20%, which misses our bar of 15%, LAK's 20% and HSE06's 18%. r²SCAN's were 20 to 26% too small at three Ga, 43% at the one Zn, and up to 17% too large at three O. With semicore potentials, which we tried afterwards, its median miss was 18%. We found none at In or H, or in a film."], "members": [{"member": "cell 1, site 89, H 168 (In)", "note": "Its form relaxes to another structure in HSE06.", "r²SCAN": 0.059, "LAK": 0.061, "HSE06": 0.059}, {"member": "cell 4, site 77, H 169 (InZn)", "r²SCAN": 0.048, "LAK": 0.05, "HSE06": 0.05}, {"member": "cell 8, site 75, H 169 (Zn)", "r²SCAN": 0.062, "LAK": 0.064, "HSE06": 0.063}], "agreement": {"margin": 0.002, "all methods": {"on_each_member's_sign": {"agree": 3, "disagree": 0}, "on_each_pair's_order": {"agree": 3, "disagree": 0}}, "LAK against r²SCAN": {"on_each_member's_sign": {"agree": 3, "disagree": 0}, "on_each_pair's_order": {"agree": 3, "disagree": 0}, "mean_difference": 0.002, "mean_absolute_difference_as_percent_of_the_mean_size": 3.6, "mean_absolute_difference_in_changes_between_members_as_percent_of_their_mean_size": 0.0}, "HSE06 against r²SCAN": {"on_each_member's_sign": {"agree": 3, "disagree": 0}, "on_each_pair's_order": {"agree": 3, "disagree": 0}, "mean_difference": 0.001, "mean_absolute_difference_as_percent_of_the_mean_size": 1.8, "mean_absolute_difference_in_changes_between_members_as_percent_of_their_mean_size": 14.3}}}, {"quantity": "the size of ²H's C_Q at a hydroxyl's H at charge 0, in MHz", "methods_and_checks": ["Plane-wave PAW DFT in VASP 6.6.1, with the potentials In_d, Ga_d_GW, Zn, O and H, at 450 eV, in a periodic amorphous cell of about 72 metal atoms, made self-consistent at the one k-point (¼, ¼, ¼). Each run begins with a rough one in PBEsol, which in a charged cell gives a BRMIX warning, as it starts from neutral atoms. Every run is a single point at a structure that r²SCAN relaxed in our DFT code, in a cell that a learned potential had quenched. A defect's structure is a minimum from a search about one site. It needn't be the lowest there, nor its charge the stable one. The cell has one defect for about 100 O, and a uniform background cancels any charge. Its O are matched to the perfect film's by the least movement, which also names any vacant site, and a distance from the defect is from the nearest of that site and its H. r²SCAN and LAK are meta-GGAs, and HSE06 is a screened hybrid. A quadrupole coupling, as NMR sees it, is C_Q = eQV_zz/h, where V_zz is the largest principal value in size of the electric field gradient at the nucleus, with the atoms at rest and no spin. η is that tensor's asymmetry, from 0 to 1, and near 1 the sign of C_Q means little. Q is 2.85783 for ²H, −25.58 for ¹⁷O, 772 for ¹¹⁵In, 107 for ⁷¹Ga and 122 for ⁶⁷Zn, in mb (Pyykkö, Mol. Phys. 116, 1328, 2018), the last good to 8%. The cores are frozen, so their polarisation is left out. The atoms described are any H, any hydroxyl's O, the nearest metal to any H on metal and, where electrons are trapped, the nearby metal or pair of metals whose spheres gain most s electrons in r²SCAN. Beside an H, those must also match the metals that hold the electrons in our DFT code. If that leaves no O or no metal, the most changed one is added, which is that within 4 Å whose 1s level the defect moves most, up or down. In, Ga and Zn count as bonded to O within 2.65, 2.35 and 2.5 Å, and to H within 2.45, 2.2 and 2.25, and H to O within 1.3. Against PySCF's r²SCAN with all electrons in 11 small molecules, the gradients at In, Ga and Zn were on average 10 to 12% too small with the usual potentials, and 2 to 4% with semicore ones, which free the next s and p shells. With either they were about 4% too small at O, and 3% too large at H. In four cells of amorphous InGaZnO₄, semicore potentials raised In's by 10%, Ga's by 9% and Zn's by 4%. No value here is corrected for that. In five defects' cells with the usual potentials, a cutoff of 600 eV or four k-points moved an element's in r²SCAN by under 1% on average. No larger cell was tried, and no second code has repeated a film. Against seven measured couplings of Zn, Ga and O in crystalline oxides and hydroxides, r²SCAN's median miss was 20%, which misses our bar of 15%, LAK's 20% and HSE06's 18%. r²SCAN's were 20 to 26% too small at three Ga, 43% at the one Zn, and up to 17% too large at three O. With semicore potentials, which we tried afterwards, its median miss was 18%. We found none at In or H, or in a film."], "members": [{"member": "cell 1, site 89, H 169 (InZn2)", "note": "Its form relaxes to another structure in HSE06.", "r²SCAN": 0.269, "LAK": 0.268, "HSE06": 0.271}, {"member": "cell 4, site 77, H 168 (InGa)", "r²SCAN": 0.296, "LAK": 0.297, "HSE06": 0.298}, {"member": "cell 8, site 75, H 168 (GaZn)", "r²SCAN": 0.219, "LAK": 0.216, "HSE06": 0.22}], "agreement": {"margin": 0.002, "all methods": {"on_each_member's_sign": {"agree": 3, "disagree": 0}, "on_each_pair's_order": {"agree": 3, "disagree": 0}}, "LAK against r²SCAN": {"on_each_member's_sign": {"agree": 3, "disagree": 0}, "on_each_pair's_order": {"agree": 3, "disagree": 0}, "mean_difference": -0.001, "mean_absolute_difference_as_percent_of_the_mean_size": 0.6, "mean_absolute_difference_in_changes_between_members_as_percent_of_their_mean_size": 5.2}, "HSE06 against r²SCAN": {"on_each_member's_sign": {"agree": 3, "disagree": 0}, "on_each_pair's_order": {"agree": 3, "disagree": 0}, "mean_difference": 0.00167, "mean_absolute_difference_as_percent_of_the_mean_size": 0.6, "mean_absolute_difference_in_changes_between_members_as_percent_of_their_mean_size": 1.3}}}, {"quantity": "the size of ¹⁷O's C_Q at a hydroxyl's O at charge 0, in MHz", "methods_and_checks": ["Plane-wave PAW DFT in VASP 6.6.1, with the potentials In_d, Ga_d_GW, Zn, O and H, at 450 eV, in a periodic amorphous cell of about 72 metal atoms, made self-consistent at the one k-point (¼, ¼, ¼). Each run begins with a rough one in PBEsol, which in a charged cell gives a BRMIX warning, as it starts from neutral atoms. Every run is a single point at a structure that r²SCAN relaxed in our DFT code, in a cell that a learned potential had quenched. A defect's structure is a minimum from a search about one site. It needn't be the lowest there, nor its charge the stable one. The cell has one defect for about 100 O, and a uniform background cancels any charge. Its O are matched to the perfect film's by the least movement, which also names any vacant site, and a distance from the defect is from the nearest of that site and its H. r²SCAN and LAK are meta-GGAs, and HSE06 is a screened hybrid. A quadrupole coupling, as NMR sees it, is C_Q = eQV_zz/h, where V_zz is the largest principal value in size of the electric field gradient at the nucleus, with the atoms at rest and no spin. η is that tensor's asymmetry, from 0 to 1, and near 1 the sign of C_Q means little. Q is 2.85783 for ²H, −25.58 for ¹⁷O, 772 for ¹¹⁵In, 107 for ⁷¹Ga and 122 for ⁶⁷Zn, in mb (Pyykkö, Mol. Phys. 116, 1328, 2018), the last good to 8%. The cores are frozen, so their polarisation is left out. The atoms described are any H, any hydroxyl's O, the nearest metal to any H on metal and, where electrons are trapped, the nearby metal or pair of metals whose spheres gain most s electrons in r²SCAN. Beside an H, those must also match the metals that hold the electrons in our DFT code. If that leaves no O or no metal, the most changed one is added, which is that within 4 Å whose 1s level the defect moves most, up or down. In, Ga and Zn count as bonded to O within 2.65, 2.35 and 2.5 Å, and to H within 2.45, 2.2 and 2.25, and H to O within 1.3. Against PySCF's r²SCAN with all electrons in 11 small molecules, the gradients at In, Ga and Zn were on average 10 to 12% too small with the usual potentials, and 2 to 4% with semicore ones, which free the next s and p shells. With either they were about 4% too small at O, and 3% too large at H. In four cells of amorphous InGaZnO₄, semicore potentials raised In's by 10%, Ga's by 9% and Zn's by 4%. No value here is corrected for that. In five defects' cells with the usual potentials, a cutoff of 600 eV or four k-points moved an element's in r²SCAN by under 1% on average. No larger cell was tried, and no second code has repeated a film. Against seven measured couplings of Zn, Ga and O in crystalline oxides and hydroxides, r²SCAN's median miss was 20%, which misses our bar of 15%, LAK's 20% and HSE06's 18%. r²SCAN's were 20 to 26% too small at three Ga, 43% at the one Zn, and up to 17% too large at three O. With semicore potentials, which we tried afterwards, its median miss was 18%. We found none at In or H, or in a film."], "members": [{"member": "cell 1, site 89, O 105 (InZn2)", "note": "Its form relaxes to another structure in HSE06.", "r²SCAN": 5.73, "LAK": 5.99, "HSE06": 5.76}, {"member": "cell 4, site 77, O 134 (InGa)", "r²SCAN": 7.59, "LAK": 7.36, "HSE06": 7.72}, {"member": "cell 8, site 75, O 136 (GaZn)", "r²SCAN": 6.02, "LAK": 5.89, "HSE06": 6.08}], "agreement": {"margin": 0.02, "all methods": {"on_each_member's_sign": {"agree": 3, "disagree": 0}, "on_each_pair's_order": {"agree": 2, "disagree": 1}}, "LAK against r²SCAN": {"on_each_member's_sign": {"agree": 3, "disagree": 0}, "on_each_pair's_order": {"agree": 2, "disagree": 1}, "mean_difference": -0.0333, "mean_absolute_difference_as_percent_of_the_mean_size": 3.2, "mean_absolute_difference_in_changes_between_members_as_percent_of_their_mean_size": 26.3}, "HSE06 against r²SCAN": {"on_each_member's_sign": {"agree": 3, "disagree": 0}, "on_each_pair's_order": {"agree": 3, "disagree": 0}, "mean_difference": 0.0733, "mean_absolute_difference_as_percent_of_the_mean_size": 1.1, "mean_absolute_difference_in_changes_between_members_as_percent_of_their_mean_size": 5.4}}}, {"quantity": "the size of ⁶⁷Zn's C_Q at the nearest metal to an H on metal at charge 0, in MHz", "methods_and_checks": ["Plane-wave PAW DFT in VASP 6.6.1, with the potentials In_d, Ga_d_GW, Zn, O and H, at 450 eV, in a periodic amorphous cell of about 72 metal atoms, made self-consistent at the one k-point (¼, ¼, ¼). Each run begins with a rough one in PBEsol, which in a charged cell gives a BRMIX warning, as it starts from neutral atoms. Every run is a single point at a structure that r²SCAN relaxed in our DFT code, in a cell that a learned potential had quenched. A defect's structure is a minimum from a search about one site. It needn't be the lowest there, nor its charge the stable one. The cell has one defect for about 100 O, and a uniform background cancels any charge. Its O are matched to the perfect film's by the least movement, which also names any vacant site, and a distance from the defect is from the nearest of that site and its H. r²SCAN and LAK are meta-GGAs, and HSE06 is a screened hybrid. A quadrupole coupling, as NMR sees it, is C_Q = eQV_zz/h, where V_zz is the largest principal value in size of the electric field gradient at the nucleus, with the atoms at rest and no spin. η is that tensor's asymmetry, from 0 to 1, and near 1 the sign of C_Q means little. Q is 2.85783 for ²H, −25.58 for ¹⁷O, 772 for ¹¹⁵In, 107 for ⁷¹Ga and 122 for ⁶⁷Zn, in mb (Pyykkö, Mol. Phys. 116, 1328, 2018), the last good to 8%. The cores are frozen, so their polarisation is left out. The atoms described are any H, any hydroxyl's O, the nearest metal to any H on metal and, where electrons are trapped, the nearby metal or pair of metals whose spheres gain most s electrons in r²SCAN. Beside an H, those must also match the metals that hold the electrons in our DFT code. If that leaves no O or no metal, the most changed one is added, which is that within 4 Å whose 1s level the defect moves most, up or down. In, Ga and Zn count as bonded to O within 2.65, 2.35 and 2.5 Å, and to H within 2.45, 2.2 and 2.25, and H to O within 1.3. Against PySCF's r²SCAN with all electrons in 11 small molecules, the gradients at In, Ga and Zn were on average 10 to 12% too small with the usual potentials, and 2 to 4% with semicore ones, which free the next s and p shells. With either they were about 4% too small at O, and 3% too large at H. In four cells of amorphous InGaZnO₄, semicore potentials raised In's by 10%, Ga's by 9% and Zn's by 4%. No value here is corrected for that. In five defects' cells with the usual potentials, a cutoff of 600 eV or four k-points moved an element's in r²SCAN by under 1% on average. No larger cell was tried, and no second code has repeated a film. Against seven measured couplings of Zn, Ga and O in crystalline oxides and hydroxides, r²SCAN's median miss was 20%, which misses our bar of 15%, LAK's 20% and HSE06's 18%. r²SCAN's were 20 to 26% too small at three Ga, 43% at the one Zn, and up to 17% too large at three O. With semicore potentials, which we tried afterwards, its median miss was 18%. We found none at In or H, or in a film."], "members": [{"member": "cell 4, site 77, Zn 48 (4 O and 1 H)", "r²SCAN": 12.3, "LAK": 12.5, "HSE06": 12.2}, {"member": "cell 8, site 75, Zn 60 (3 O and 1 H)", "r²SCAN": 24.5, "LAK": 24.5, "HSE06": 25.3}], "agreement": {"margin": 0.2, "all methods": {"on_each_member's_sign": {"agree": 2, "disagree": 0}, "on_each_pair's_order": {"agree": 1, "disagree": 0}}, "LAK against r²SCAN": {"on_each_member's_sign": {"agree": 2, "disagree": 0}, "on_each_pair's_order": {"agree": 1, "disagree": 0}, "mean_difference": 0.1, "mean_absolute_difference_as_percent_of_the_mean_size": 0.5, "mean_absolute_difference_in_changes_between_members_as_percent_of_their_mean_size": 1.6}, "HSE06 against r²SCAN": {"on_each_member's_sign": {"agree": 2, "disagree": 0}, "on_each_pair's_order": {"agree": 1, "disagree": 0}, "mean_difference": 0.35, "mean_absolute_difference_as_percent_of_the_mean_size": 2.4, "mean_absolute_difference_in_changes_between_members_as_percent_of_their_mean_size": 7.4}}}]}